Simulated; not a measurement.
{"formula": "Li4AlRh3O8", "space_group": "R-3m", "property": "spin–orbit splittings at the band edges", "method": {"name": "r²SCAN with spin–orbit coupling", "program": "dft", "known_error": "In our tests on 11 semiconductors with no atom heavier than tellurium, r²SCAN's split-off energies were typically 5% under the measured ones (in Carrier and Wei, arXiv:cond-mat/0403409), while its gaps are usually too narrow, and its spin splittings have had only one test against measurement (Sakano et al., arXiv:1205.3005)."}, "notes": ["The bands, and so the gap, were made self-consistent with spin–orbit coupling, with no atom moved.", "The crystal has an inversion, which with time reversal keeps every level twofold, so no band's spins are split.", "Coordinates of k are in the reciprocal axes of the conventional cell.", "The remaining notes are on the crystal's structure and ground state.", "In our tests on compounds of Rh, Ir, Pd, Pt or Au with oxygen or a halogen, the gap in r²SCAN was typically 30 to 50% narrower than HSE06's, which may itself be too wide."], "values": {"r²SCAN_gap_without_the_coupling_eV": 1.85, "r²SCAN_gap_with_the_coupling_eV": 1.85, "valence_top_at": "zone-boundary point k = (0, 0.5, 1)", "conduction_bottom_at": "zone-boundary point k = (0, 0.5, 1)", "valence_spin_splitting_meV": 0, "valence_spin_splitting_coefficient_α_eV_Å": 0, "conduction_spin_splitting_meV": 0, "conduction_spin_splitting_coefficient_α_eV_Å": 0}, "structure": {"cell": {"a": 5.952, "c": 14.189}, "sites": [["Li", "3a", 0, 0, 0], ["Li", "9e", 0.5, 0, 0], ["Al", "3b", 0, 0, 0.5], ["Rh", "9d", 0.5, 0, 0.5], ["O", "6c", 0, 0, 0.2441], ["O", "18h", 0.1564, 0.8436, 0.5747]], "relaxed_in": "r²SCAN", "starting_structure": "a calculated one from the Alexandria database"}, "ground_state": {"method": "r²SCAN", "program": "dft", "energy_above_hull_meV_per_atom": 5, "magnetic_order": "none"}, "notes_on_the_results": {"notes": ["Without the coupling, neither edge is a threefold level that lies clear of the other bands, so no split-off energy is given."]}, "run_times": {"this_property": ["r²SCAN+SOC single point with band energies (16 atoms, 4×4×4 k-mesh, with a search for the band edges over many further k-points): 9 s on 16 vCPUs (Intel Xeon)."]}}